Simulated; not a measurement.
{"formula": "K2Pt(OH)6", "space_group": "P-3", "property": "band gap", "method": {"name": "HSE06, without phonons or spin–orbit coupling, but for the values that name the coupling", "program": "dft", "known_error": "We have no test on such crystals, and in our tests on nine compounds of Pd, Pt or Ir without moments, none an oxide, fluoride or chloride, HSE06 missed the measured gap by 0.3 eV on average, either way."}, "notes": ["If this gap lies between the filled and the empty d levels of Pt, excitations within that shell can absorb light far below it.", "The change that spin–orbit coupling makes to the gap is from HSE06 made self-consistent with it."], "structure": {"cell": {"a": 6.273, "c": 4.528}, "sites": [["K", "2d", "1/3", "2/3", 0.1481], ["Pt", "1a", 0, 0, 0], ["O", "6g", 0.0762, 0.2976, 0.7497], ["H", "6g", 0.1124, 0.8134, 0.5966]], "relaxed_in": "r²SCAN+rVV10", "starting_structure": "a calculated one, made by putting other elements into a structure from the Materials Project or the Crystallography Open Database and relaxing it with the learned potential PET-OMat"}, "values": {"band_gap_eV": 4.54, "gap_type": "indirect, but nearly direct", "valence_top_at": "H", "conduction_bottom_at": "L", "least_direct_gap_eV": 4.55, "least_direct_gap_at": "L", "band_gap_with_spin_orbit_eV": 4.53, "gap_type_with_spin_orbit": "direct, or nearly so", "least_direct_gap_with_spin_orbit_eV": 4.53}, "ground_state": {"method": "r²SCAN+rVV10", "program": "dft", "energy_above_hull_meV_per_atom": 18, "band_gap_eV": 3.09, "band_gap_with_spin_orbit_eV": 3.06, "magnetic_order": "none"}, "notes_on_the_results": {"notes": ["The remaining notes are on the crystal's structure and ground state.", "The crystal lies 18 meV per atom above another structure of this formula, one from OQMD in space group R-3."]}, "run_times": {"this_property": ["HSE06 single point with band energies, 2 runs (15 atoms, 36 k-points): 8 s (bands at 2 k-points) and 10 s (bands at 3 k-points) on 16 vCPUs (AMD EPYC).", "HSE06+SOC single point with band energies (15 atoms, 36 k-points, bands at 2 k-points): 62 s on 16 vCPUs (AMD EPYC).", "Together these used 21 vCPU-minutes."]}}